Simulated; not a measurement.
{"step": "Mo((CH3)3CN)2(N(CH3)2)2(NH2)* → Mo((CH3)3CN)2(N(CH3)2)(NH2)* + N(CH3)2*", "face": "β-Mo₂N(001)", "about": "Part of a network of reactions for the thermal atomic layer deposition of Mo2N on itself. The slab was cut from the crystal at rev-vdW-DF2's lattice (a = 4.244, c = 7.987 Å), and is 10.3 Å thick, with its lowest 67% of atoms held and Mo and N outermost. In rev-vdW-DF2 it had the lowest surface energy of 12 endings with the film's own formula, of 8 low-index faces that aren't polar, each in its smallest cell. In rev-vdW-DF2's tests of this slab with Cl, CO and an adatom, a finer k-mesh than the energies' moved an energy of adsorption by up to 0.03 eV (1.3%), a wider cell (where the site was the same) by 0.01 eV (0.4%), and more held layers by 0.01 eV (0.6%), where the percentages are of those energies' mean size. In rev-vdW-DF2 3.5% of the bulk crystal's phonon modes are imaginary, down to 125i cm⁻¹, so it may distort, though this slab didn't. By that functional's static energies this ending would take up more N wherever the film is stable, so a lone fragment here binds to a face that would probably be partly covered. Vibrations are taken on a rigid slab, so by the reduced mass the stretch of a bond to one of its N, other than H's, can be a quarter or more too low. The film is taken to be this form of the crystal, though it may grow in another, or be amorphous.", "method": "Plane-wave PAW DFT in our DFT code. rev-vdW-DF2 made the structures and vibrations, from starts that learned potentials proposed, and r²SCAN+rVV10, optB88-vdW and RPBE are single points on those structures. optB88-vdW is close kin to rev-vdW-DF2, so their agreement shows little, and RPBE has no dispersion, so it binds large fragments too weakly. A star marks what is adsorbed. Each fragment is alone in its cell on a clean face, where a film that grows is crowded and rough. Energies are electronic, with no zero-point energy unless they say so. The slab is Mo108N54, with its lowest 108 atoms held, in a cell of 1.62 nm² by 30 Å, with a dipole correction. Its k-mesh is 2×2 shifted for structures and 2×2 shifted for energies, which are extrapolated from a Gaussian smearing of 0.2 eV. Each energy had a search for lower electronic states. rev-vdW-DF2's also tested for a magnet, and the other methods have spin only where it found one. Wavenumbers are with the slab held still, so by the reduced mass the stretch of a bond to one of its atoms is too low, by up to about half where that atom is much the lighter. Reactants and products are each at their lowest found, and apart, from runs that aren't among those timed here. Atoms count as bonded within 1.22 times the sum of their covalent radii plus 0.1 Å, and hollows of different stacking aren't told apart.", "search": "The learned potential PET-MAD began 18 scans and 40 guesses with the bonds half made, and refined the lowest, which it also tried at 24 other places. Another learned potential climbed from 32 copies of the lowest tops. DFT tried 2 of the lowest paths, and a lower one may exist. Moves between sites and conformers are taken to be faster than the step. One calculator jumped between all these structures, which is the likely cause of any warning on its trajectory's energy.", "known_errors": ["Against 15 barriers of small molecules on Ru, Rh, Ir and NiAl, derived from measurements (three are those of functionals that match molecular beams, one of them RPBE), the mean absolute error was 0.41 eV (46% of the mean size) in rev-vdW-DF2, 0.50 (55%) in r²SCAN+rVV10, 0.35 (39%) in optB88-vdW and 0.16 (18%) in RPBE. On average rev-vdW-DF2 put the 7 from the gas 0.56 eV (77%) too low, the 5 splittings on the surface 0.29 eV (31%) too low and the 3 recombinations 0.28 eV (22%) too high. In rev-vdW-DF2, 29 differences between them of over 0.2 eV (0.87 on average) were 58% off, and 86% had the right sign. So rev-vdW-DF2 missed our pass mark (0.2 eV and 25%, with differences under 50% off and 85% right in sign). RPBE met it. Trends between faces are barely tested. No measured case had a halogen, a precursor or a large ligand, or was on Mo or a silicide.", "In all 26 whole reactions that were checked against tabulated enthalpies (of metal halides, carbonyls and RuO₄), all four methods put the way from the gaseous precursor to the film too far uphill, by a mean 1.6 to 1.9 eV a molecule (47% to 57% of the mean size). Their spread doesn't show this error, and how it's shared among the steps is unknown.", "A random 162 steps were searched again on PET-MAD alone, about three times as hard and from another seed. In rev-vdW-DF2 its top was over 0.1 eV lower (about 14% of a typical barrier) in 24, and that much higher in 11. Only 10 of the lower ones were converged saddles that lead to the products, and those were at most 0.5 eV lower.", "As a test of the program alone, VASP made r²SCAN+rVV10 single points on the same structures for 1099 steps of smaller fragments without spin. Its barriers differed from our DFT code's by a mean 0.004 eV (0.6% of their mean size), and by at most 0.03."], "outcome": "The top is a saddle that was converged on DFT's forces, with a negative curvature along its mode. DFT relaxations from its two sides gave the structures before and after it. Those could stop at 0.05 eV/Å, so either may be a shelf and no true minimum.", "top_above_the_reactants_eV": {"rev-vdW-DF2": 0.18, "r²SCAN+rVV10": 0.21, "optB88-vdW": 0.17, "RPBE": 0.11, "range": "0.10 eV, 60% of their mean size (0.04 eV without RPBE)"}, "reaction_energy_eV": {"rev-vdW-DF2": -1.88, "r²SCAN+rVV10": -1.87, "optB88-vdW": -1.88, "RPBE": -2.08, "range": "0.21 eV, 11% of their mean size (0.01 eV without RPBE)", "signs": "agree"}, "rates": {"about": "By transition-state theory, at kT/h over the highest in free energy of the top and the two sides, with no tunnelling, diffusion or count of equivalent paths. Where two fragments meet, a constant is per site, and is to be multiplied by both coverages. The adsorbate's atoms vibrate harmonically on a rigid slab, with imaginary modes and those under 50 cm⁻¹ raised to that, which understates the entropy of what is loosely bound.", "°C": [200, 300, 400], "forward": {"rev-vdW-DF2_zero_point_change_to_the_top_eV": -0.05, "rev-vdW-DF2_prefactor_over_the_top_at_300_°C_per_s": "6.4e+12", "log10_rate_constant_per_s": {"rev-vdW-DF2": [11.4, 11.7, 11.9], "r²SCAN+rVV10": [11.1, 11.4, 11.7], "optB88-vdW": [11.5, 11.8, 12.0], "RPBE": [12.1, 12.3, 12.4], "range": [1.0, 0.9, 0.7], "range_without_RPBE": [0.4, 0.4, 0.3]}}, "backward": {"rev-vdW-DF2_zero_point_change_to_the_top_eV": -0.06, "rev-vdW-DF2_prefactor_over_the_top_at_300_°C_per_s": "8.2e+11", "log10_rate_constant_per_s": {"rev-vdW-DF2": [-9.4, -5.7, -3.1], "r²SCAN+rVV10": [-9.6, -5.9, -3.2], "optB88-vdW": [-9.3, -5.6, -3.0], "RPBE": [-10.8, -6.9, -4.1], "range": [1.5, 1.3, 1.1], "range_without_RPBE": [0.3, 0.3, 0.2]}}}, "in_rev-vdW-DF2": {"apart": {"Mo((CH3)3CN)2(N(CH3)2)2(NH2)*": "Mo to 4 Mo; H to 1 Mo (×3); N to 1 Mo (×4); C to 1 Mo", "Mo((CH3)3CN)2(N(CH3)2)(NH2)*": "Mo to 4 Mo; N to 1 Mo (×4)", "N(CH3)2*": "N to 2 Mo"}, "along_the_path": {"before": {"eV_against_the_top_on_the_structures_mesh": -0.17, "parting_Mo1–N43_Å": 2.6, "bonded": "Mo to 4 Mo; H to 1 Mo (×3); N to 1 Mo (×4); C to 1 Mo"}, "top": {"eV_against_the_top_on_the_structures_mesh": 0.0, "parting_Mo1–N43_Å": 3.61, "bonded": "Mo to 4 Mo; H to 1 Mo (×4); N to 1 Mo (×4)"}, "after": {"eV_against_the_top_on_the_structures_mesh": -0.78, "parting_Mo1–N43_Å": 5.07, "bonded": "Mo to 4 Mo; H to 1 Mo (×3); N to 1 Mo (×4)"}}, "at_the_top": {"bonds_to_the_slab_Å": {"Mo1–Mo(s)": [2.74, 2.88, 2.97, 3.18], "H5–Mo(s)": [2.15], "N15–Mo(s)": [2.07], "H26–Mo(s)": [2.14], "N29–Mo(s)": [1.99], "H40–Mo(s)": [2.15], "N43–Mo(s)": [2.14], "H46–Mo(s)": [2.17], "N48–Mo(s)": [2.13]}, "own_bonds_Å": {"C2–C6": 1.54, "C6–C7": 1.54, "C6–C11": 1.54, "Mo1–N15": 1.9, "C6–N15": 1.47, "C16–C20": 1.54, "C20–C21": 1.54, "C20–C25": 1.54, "Mo1–N29": 2.0, "C20–N29": 1.47, "Mo1–N34": 2.04, "C30–N34": 1.45, "N34–C35": 1.45, "C39–N43": 1.43, "N43–C44": 1.45, "C44–H46": 1.15, "Mo1–N48": 2.21}, "bader_charge_e": -1.59, "bader_charges_e": {"Mo1": 1.53, "C2": -0.04, "C6": 0.38, "C7": 0.01, "C11": 0.02, "N15": -1.09, "C16": 0.02, "C20": 0.38, "C21": 0.02, "C25": -0.04, "N29": -1.11, "C30": 0.35, "N34": -1.05, "C35": 0.34, "C39": 0.33, "N43": -1.05, "C44": 0.32, "N48": -1.16}, "work_function_eV": {"clean": 4.16, "with_it": 3.17}, "d_band_centre_of_the_bonded_atoms_when_clean_eV": -0.32, "largest_move_of_a_slab_atom_Å": 0.28, "wavenumbers_cm-1": "91i 65 75 86 99 113 115 128 140 148 154 161 178 182 188 201 209 213 216 222 234 244 246 249 261 264 277 279 286 288 300 304 318 321 330 356 378 381 397 402 410 423 452 483 498 504 512 530 537 557 576 588 625 723 727 771 774 862 871 885 887 895 921 928 943 949 966 969 973 992 1007 1010 1025 1048 1060 1071 1102 1124 1130 1134 1137 1163 1168 1181 1185 1189 1212 1263 1272 1300 1309 1314 1345 1349 1356 1371 1377 1394 1396 1396 1398 1402 1411 1417 1418 1427 1432 1435 1437 1440 1443 1455 1463 1482 1490 1492 1499 1500 2442 2493 2631 2694 2717 2801 2836 2841 2852 2867 2872 2890 2897 2945 2948 2952 2957 2959 2965 2991 2991 3012 3025 3030 3041 3042 3048 3058 3059 3101 3342 3427", "structure_Å": "Mo1 0.00 0.00 1.93; C2 -3.84 -1.54 2.47; H3 -3.24 -2.43 2.25; H4 -4.53 -1.79 3.29; H5 -4.50 -1.24 1.61; C6 -2.95 -0.33 2.83; C7 -3.83 0.93 2.88; H8 -3.24 1.83 3.12; H9 -4.32 1.07 1.89; H10 -4.64 0.83 3.62; C11 -2.37 -0.61 4.23; H12 -1.90 -1.60 4.25; H13 -1.61 0.14 4.50; H14 -3.17 -0.60 4.98; N15 -1.89 -0.15 1.83; C16 1.13 4.01 3.01; H17 1.45 4.34 2.00; H18 1.97 3.49 3.48; H19 0.91 4.92 3.59; C20 -0.12 3.12 2.88; C21 -0.57 2.67 4.29; H22 -0.62 3.55 4.95; H23 -1.57 2.23 4.25; H24 0.11 1.94 4.73; C25 -1.27 3.99 2.35; H26 -0.87 4.59 1.49; H27 -2.14 3.37 2.06; H28 -1.61 4.73 3.09; N29 0.13 2.00 1.97; C30 2.09 0.73 4.12; H31 2.28 1.51 3.38; H32 3.03 0.18 4.31; H33 1.83 1.21 5.09; N34 1.05 -0.18 3.68; C35 0.94 -1.25 4.65; H36 1.92 -1.77 4.80; H37 0.65 -0.85 5.64; H38 0.20 -2.00 4.36; C39 4.56 0.59 2.06; H40 4.28 1.66 1.82; H41 4.67 0.63 3.16; H42 5.60 0.38 1.67; N43 3.58 -0.36 1.64; C44 3.74 -1.61 2.35; H45 4.14 -1.44 3.37; H46 4.51 -2.34 1.92; H47 2.80 -2.17 2.43; N48 0.08 -2.21 1.95; H49 -0.77 -2.70 2.24; H50 0.86 -2.68 2.40; Mo(s) -1.89 -0.08 -0.24; Mo(s) 2.41 -0.10 -0.14; Mo(s) 0.23 -2.08 -0.17; Mo(s) 0.26 1.91 -0.02; Mo(s) -4.05 -2.21 -0.26; Mo(s) -1.86 4.15 -0.35; Mo(s) 4.49 2.06 -0.28; Mo(s) 4.47 -2.18 -0.24"}}, "notes": ["Whatever has over nine atoms other than H is in a wider cell than the rest. Each energy is taken against its own cell's clean slab."], "run_times": ["a search for a fragment's poses with the learned potential PET-MAD (212 atoms): 2,490 s on 16 vCPUs (Intel Xeon).", "a search for a step's saddles with the learned potential PET-MAD (212 atoms): 3,740 s on 16 vCPUs (Intel Xeon).", "rev-vdW-DF2 search for a saddle and its ends in our DFT code, with the learned potential PET-MAD choosing the steps (212 atoms): 7,325 s on 16 vCPUs (Intel Xeon).", "rev-vdW-DF2 relaxation of a slab in our DFT code (162 atoms): 446 s on 16 vCPUs (Intel Xeon).", "rev-vdW-DF2 single point on a slab in our DFT code, with a search for lower electronic states, 3 runs (162 to 212 atoms): 199 to 1,319 s each on 16 vCPUs (AMD EPYC, Intel Xeon).", "r²SCAN+rVV10 single point on a slab in our DFT code, with a search for lower electronic states, 2 runs (162 to 212 atoms): 491 to 519 s each on 16 vCPUs (AMD EPYC, Intel Xeon).", "optB88-vdW single point on a slab in our DFT code, with a search for lower electronic states, 2 runs (162 to 212 atoms): 121 to 458 s each on 16 vCPUs (AMD EPYC, Intel Xeon).", "RPBE single point on a slab in our DFT code, with a search for lower electronic states, 2 runs (162 to 212 atoms): 101 to 368 s each on 16 vCPUs (Intel Xeon).", "searches for saddles and their ends with a learned potential, and not DFT (212 atoms): 36 s on one shared H100.", "rev-vdW-DF2 force constants of an adsorbate by finite differences in our DFT code, 9 runs (212 atoms): 2,038 to 6,759 s each on 16 vCPUs (AMD EPYC, Intel Xeon)."]}